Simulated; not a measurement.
{"material": "amorphous Sb₁₁Te₅₉Se₃₀", "nominal_atomic_percent": {"Sb": 11.0, "Se": 30.0, "Te": 59.0}, "how_its_cells_were_made": "A learned potential (a NEP) cooled 6 melts of about 100 atoms (starting temperature 1200 K) at 0.7 K/ps, under 0.3 GPa, and another, PET-MAD, annealed them. VASP, in r²SCAN+rVV10 without spin, then relaxed each glass's atoms and volume at 0 K. The melts were cooled under a load, which was chosen to bring six trial glasses near their measured densities. So fast a quench leaves more disorder than a real glass has, and the composition may really crystallise or unmix.", "cell": "Number 5 of 6. One cell's values scatter about the glass's.", "atoms_in_the_cell": {"Sb": 10, "Se": 29, "Te": 57}, "structure": {"method": "A learned potential's quench, last relaxed in r²SCAN+rVV10 by our DFT code.", "cubic_cell_side_angstrom": 14.914, "positions_angstrom": {"Sb": [[4.15, 9.66, 11.69], [3.96, 1.96, 0.79], [2.65, 6.12, 5.36], [3.85, 6.91, 8.89], [6.6, 5.47, 6.24], [7.38, 3.23, 11.67], [4.16, 4.98, 13.12], [7.2, 9.82, 8.6], [7.39, 4.95, 2.34], [6.26, 12.52, 5.27]], "Se": [[5.81, 3.42, 14.54], [4.98, 7.37, 5.59], [14.7, 10.44, 1.46], [1.65, 11.46, 0.37], [3.39, 13.72, 2.73], [3.15, 0.51, 13.71], [1.53, 10.13, 11.56], [10.09, 2.42, 0.17], [1.69, 7.39, 7.46], [0.23, 0.27, 10.39], [5.45, 3.77, 3.65], [4.34, 9.52, 8.99], [8.46, 6.04, 4.5], [7.65, 9.18, 11.19], [2.63, 6.93, 11.19], [1.94, 3.49, 0.03], [8.46, 1.85, 1.88], [5.99, 5.37, 11.27], [7.22, 10.11, 5.48], [12.29, 6.1, 9.33], [8.51, 13.66, 5.79], [0.15, 7.75, 14.06], [1.95, 7.79, 3.57], [2.96, 11.02, 5.84], [11.19, 14.46, 2.27], [12.43, 13.69, 8.46], [9.62, 11.28, 8.67], [2.31, 14.11, 10.63], [5.74, 1.4, 10.73]], "Te": [[8.53, 0.89, 8.63], [9.78, 11.23, 6.09], [14.85, 6.54, 10.0], [6.56, 1.6, 4.52], [13.58, 2.41, 13.82], [3.49, 2.34, 11.41], [3.54, 9.15, 14.78], [14.28, 3.09, 7.65], [11.92, 1.67, 10.94], [9.67, 4.72, 14.08], [8.46, 3.67, 9.04], [12.55, 8.52, 4.15], [9.44, 10.94, 11.64], [6.84, 0.11, 0.55], [9.64, 9.05, 0.03], [14.64, 12.0, 3.52], [4.72, 2.21, 7.22], [1.27, 14.43, 6.37], [0.55, 2.17, 5.39], [14.38, 6.17, 1.1], [13.5, 6.52, 12.46], [5.45, 13.05, 8.12], [2.13, 5.71, 1.9], [9.52, 0.2, 11.08], [13.43, 14.0, 1.17], [11.19, 10.88, 3.12], [5.14, 12.42, 11.63], [13.89, 4.32, 3.66], [11.72, 0.56, 4.63], [5.79, 10.86, 0.89], [2.92, 3.56, 8.8], [4.56, 13.15, 14.29], [8.82, 11.84, 14.26], [13.66, 6.03, 5.67], [7.73, 12.78, 2.09], [10.9, 6.42, 0.97], [11.71, 1.97, 7.5], [10.63, 8.21, 6.16], [10.31, 4.04, 6.12], [0.17, 1.46, 1.11], [11.53, 8.91, 12.19], [11.05, 3.26, 3.6], [0.2, 2.71, 11.22], [7.94, 7.0, 8.29], [14.08, 11.91, 9.56], [1.12, 12.26, 12.85], [5.67, 7.3, 14.43], [13.5, 9.83, 7.96], [8.8, 9.58, 2.64], [12.52, 14.87, 13.23], [3.83, 0.38, 4.96], [12.36, 12.83, 6.09], [3.87, 11.27, 3.11], [11.27, 8.47, 9.32], [0.57, 10.13, 5.44], [2.72, 12.58, 8.16], [5.55, 7.12, 2.29]]}}, "density": {"method": "The volume that VASP's r²SCAN+rVV10 gave after the learned potential's quench.", "known_error": "It was about 4% under the measured density in 32 chalcogenide glasses and films.", "g_per_cm3": 5.4}, "thermal_conductivity": {"method": "Calculated by the harmonic theory of Allen and Feldman, in r²SCAN+rVV10 without spin, by our plane-wave PAW DFT code. That relaxed the cell's atoms again at its volume, to 0.003 eV/Å, and found its force constants by perturbation theory, at 300 eV and Γ. They were interpolated to 4×4×4 wavevectors. The long-ranged forces of the Born charges are left out in this cell, where the filled and empty levels at that k-point, which may be a defect's, lie within 0.5 eV, and the levels there are smeared by 0.05 eV. A mode's diffusivity sums its couplings to the others by the heat flux, and we gave that sum's delta function a Gaussian's standard deviation of 0.29 meV, which is four spacings of the lower half of the modes. The modes have Bose–Einstein statistics, and the structure is frozen at every temperature. Anharmonicity, the long free paths of sound waves, any electrons' heat and a film's interfaces are left out.", "known_error": "It usually reads low, and it failed its check on changes. For about 35 chalcogenide glasses and films at room temperature, it gave a median of about 0.75 of the measured value, and 0.6 to 1.15 for eight in ten. Most bulk selenides read about 0.7, as did Ge₂Sb₂Te₅, the best-measured film, while one laboratory's films and two Te-rich glasses mostly read high. It followed the changes among bulk Ge–Ga–Se glasses, but among like tellurides it did worse than assuming none. Other temperatures are unchecked, and many such glasses soften or crystallise below 600 K.", "at_300_k_w_per_m_k": 0.152, "along_x_y_and_z_at_300_k_w_per_m_k": [0.136, 0.131, 0.188], "by_temperature_w_per_m_k": {"100 K": 0.143, "150 K": 0.148, "200 K": 0.15, "250 K": 0.151, "300 K": 0.152, "400 K": 0.152, "500 K": 0.153, "600 K": 0.153}}, "run_times": ["r²SCAN+rVV10 relaxation, perturbation theory and Allen–Feldman sums in our DFT code (96 atoms): 1,112 s on 16 vCPUs (AMD EPYC)."]}